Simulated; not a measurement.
{"material": "amorphous As₁₉P₁₅Sb₁₀Te₅₆", "family": "selector and phase-change alloys", "design": {"base": "Te", "second": "Sb", "second_percent": 10, "third": "P", "third_percent": 15, "fourth": "As", "fourth_percent": 19}, "nominal_atomic_percent": {"As": 19.0, "P": 15.0, "Sb": 10.0, "Te": 56.0}, "method": "One cell of this glass, which learned potentials quenched from the melt and DFT then relaxed. One cell's values scatter about the glass's. The melts were cooled under a load, which was chosen to bring six trial glasses near their measured densities. So fast a quench leaves more disorder than a real glass has, and the composition may really crystallise or unmix. The cells were relaxed in r²SCAN+rVV10 at one k-point, without spin, first by VASP and then more tightly by our DFT code, which moved this cell's atoms by up to 0.07 Å. The density, the neighbours, the spectrum and HSE06's levels are our DFT code's, of the cells as it left them. The moduli, the formation energy and any dielectric constant are VASP's, of the cells as VASP had left them. A cell counts as relaxed if no force is over 0.15 eV/Å. A learned potential proposes how the ions follow a strain or a field, and directions in which it slides are pinned. That can leave one cell's modulus a fifth too high. The moduli are Voigt's averages, an upper bound. Neighbours are counted within 0.4 Å of the sum of their covalent radii but not across four-membered rings, and their means are over the atoms. The mean bond length averages each kind of bond's median. The formation energy is from the elements' crystals and molecules, whose runs had their own cutoff and k-meshes, with no correction. The electrons' responses are plain r²SCAN's. The spectrum is our DFT code's, of independent electrons on a 2×2×2 mesh, with the empty bands raised by HSE06's shift. Tauc's line is fitted where α is 100,000 to 400,000 per cm. The index is at 1550 nm, from that spectrum alone. The index leaves out the defects' absorption, below the Tauc gap or under 0.25 eV in r²SCAN. A nearly gapless cell's index can be a fifth from the others'. In plain r²SCAN this cell's gap is 0.46 eV at Γ, but 0.25 eV on the spectrum's mesh, so a gap at Γ overstates its band gap.", "check_against_measurements": {"summary": "Against measurements on chalcogenide films and glasses, this method's mean error, and its root-mean-square error in a change, were: density 3% low and 4% (32 cases, and 1 with no value); Young's modulus 14% low and 20% (32 cases); index 7% high and 11% (18 cases); dielectric constant κ 4% high and 24% (8 cases, and 2 with no value); Tauc gap 22% low and 29% (27 cases). Over amorphous materials of all sorts, they were 1% high and 2% for 50 bond lengths, and 1% high and 13% for 53 coordination numbers. Between like materials the Tauc gap did no better than predicting no change. There were too few cases to judge dielectric constant κ. No formation energy or thermal conductivity was compared. The check didn't have our DFT code's relaxation, spectra and levels, so the errors with those are untested.", "properties": {"density": {"bar": "met", "least_change_taken_as_resolved": "10%"}, "Young's modulus": {"bar": "missed, with an error in a change of 20%, against a bar of 13% and 44% for predicting no change", "least_change_taken_as_resolved": "22%"}, "refractive index": {"bar": "missed, with an error in a change of 11%, against a bar of 3.5% and 22% for predicting no change", "least_change_taken_as_resolved": "13%"}, "mean bond length": {"bar": "missed, with an error in a change of 2.7% among films, against a bar of 2% and 22% for predicting no change", "least_change_taken_as_resolved": "4%"}, "mean coordination number": {"bar": "missed, with an error in a change of 13% (15% among films), against a bar of 10% and 69% for predicting no change", "least_change_taken_as_resolved": "17%"}}, "failed": {"Tauc gap, between like materials": "an error in a change of 29%, against a bar of 9% and 24% for predicting no change"}}, "atoms_in_the_cell": {"As": 19, "P": 15, "Sb": 10, "Te": 56}, "density_g_per_cm3": 5.316, "youngs_modulus_gpa": null, "mean_coordination": 2.52, "mean_bond_length_angstrom": 2.655, "formation_energy_ev_per_atom": 0.106, "refractive_index": 4.777, "tauc_gap_ev": 0.537, "bulk_modulus_gpa": null, "shear_modulus_gpa": null, "hse06_gap_between_levels_at_gamma_ev": 0.718, "failures": ["It gave no response to a field. As VASP had left it, its gap in r²SCAN is under 0.25 eV, which is too narrow for a finite field."], "structure_from_the_learned_potential": {"cubic_cell_side_angstrom": 14.476, "positions_angstrom": {"As": [[8.248, 10.489, 13.045], [9.753, 7.273, 0.134], [9.928, 8.584, 3.573], [7.814, 10.016, 0.975], [0.342, 5.485, 5.101], [0.944, 5.36, 13.881], [2.402, 4.311, 8.169], [6.819, 3.799, 11.292], [9.108, 6.222, 3.545], [3.075, 1.23, 0.289], [2.99, 4.365, 2.283], [14.463, 3.3, 12.871], [8.066, 0.084, 11.7], [3.668, 6.702, 2.77], [11.118, 0.47, 3.813], [3.258, 4.655, 14.141], [8.71, 2.502, 14.133], [10.585, 10.722, 9.424], [1.1, 3.379, 6.112]], "P": [[4.031, 13.545, 9.268], [5.711, 6.214, 3.828], [6.272, 0.498, 0.835], [4.354, 14.372, 1.862], [6.311, 12.908, 14.368], [7.783, 0.349, 4.304], [3.076, 13.701, 13.418], [9.989, 9.282, 1.33], [6.223, 13.099, 12.194], [6.501, 8.301, 4.211], [7.18, 7.072, 2.468], [4.68, 0.195, 12.252], [4.181, 12.541, 0.509], [9.589, 14.242, 5.463], [5.198, 1.735, 13.76]], "Sb": [[12.456, 1.995, 5.543], [10.984, 5.424, 7.053], [4.419, 5.134, 6.522], [2.139, 12.063, 11.233], [11.049, 0.792, 9.348], [0.969, 12.371, 1.143], [3.239, 10.952, 6.832], [2.367, 8.86, 13.851], [12.599, 12.754, 4.151], [2.992, 8.044, 9.674]], "Te": [[7.267, 4.694, 13.717], [6.509, 5.938, 9.758], [12.919, 13.694, 7.783], [10.811, 10.854, 12.84], [9.891, 13.685, 13.392], [13.267, 3.237, 8.744], [8.371, 6.154, 6.073], [9.178, 3.311, 10.201], [9.93, 2.226, 6.883], [13.061, 4.738, 11.005], [2.673, 13.804, 7.183], [6.336, 2.484, 7.391], [12.32, 7.988, 6.661], [5.888, 3.179, 2.411], [0.727, 10.523, 5.29], [0.525, 0.23, 10.359], [2.599, 6.994, 5.236], [12.077, 8.465, 9.672], [4.558, 6.89, 14.111], [0.172, 1.692, 2.862], [11.804, 7.953, 13.061], [9.485, 11.675, 4.465], [4.751, 9.668, 3.017], [4.952, 8.165, 7.62], [12.553, 14.244, 11.871], [8.649, 9.309, 8.275], [10.188, 6.357, 9.862], [7.434, 11.302, 6.808], [1.307, 9.927, 2.632], [12.476, 8.147, 3.714], [8.745, 13.51, 9.369], [7.852, 2.88, 4.388], [3.944, 5.343, 10.586], [5.476, 11.484, 8.98], [11.795, 11.213, 7.114], [0.884, 7.273, 12.017], [7.968, 7.912, 12.782], [3.33, 2.914, 4.871], [13.466, 0.729, 0.403], [12.586, 12.57, 1.292], [5.96, 14.472, 5.969], [10.025, 3.294, 1.772], [2.015, 2.304, 11.554], [11.962, 4.489, 4.358], [0.836, 13.742, 4.074], [8.101, 12.358, 2.12], [0.458, 5.195, 2.486], [5.17, 1.3, 9.694], [0.189, 11.005, 13.088], [4.239, 10.119, 12.182], [10.734, 3.455, 12.674], [4.592, 12.033, 4.421], [13.344, 8.762, 0.855], [1.112, 10.371, 9.027], [1.015, 6.527, 8.256], [12.127, 4.618, 0.517]]}}, "structure_relaxed_by_dft": {"cubic_cell_side_angstrom": 14.74, "positions_angstrom": {"As": [[8.13, 10.664, 13.39], [9.636, 7.305, 0.249], [10.105, 8.856, 3.519], [7.931, 10.112, 1.072], [0.343, 5.751, 5.393], [0.948, 5.069, 14.406], [2.466, 4.91, 8.648], [6.87, 3.716, 11.389], [9.236, 6.496, 3.536], [3.252, 1.414, 0.156], [2.936, 4.711, 2.649], [14.618, 3.131, 13.197], [8.272, 0.157, 11.822], [3.688, 7.039, 2.961], [11.217, 0.409, 3.564], [3.35, 4.577, 0.143], [8.769, 2.667, 14.173], [11.174, 10.791, 9.677], [1.253, 3.809, 6.636]], "P": [[3.973, 13.596, 9.294], [5.745, 6.512, 4.054], [6.417, 0.844, 0.616], [4.612, 0.176, 1.777], [6.552, 13.439, 14.596], [7.889, 0.318, 4.365], [3.2, 14.066, 13.62], [10.183, 9.392, 1.203], [6.456, 13.377, 12.416], [6.576, 8.585, 4.281], [7.208, 7.277, 2.608], [4.854, 0.156, 12.377], [4.453, 13.003, 0.454], [9.794, 14.374, 5.284], [5.27, 1.884, 13.7]], "Sb": [[12.53, 1.985, 5.301], [11.122, 5.418, 6.827], [4.469, 5.845, 7.048], [2.25, 12.122, 11.55], [11.341, 0.64, 9.477], [0.832, 12.572, 1.013], [3.335, 11.349, 6.544], [2.292, 8.736, 14.144], [12.825, 13.045, 4.04], [2.858, 8.437, 10.063]], "Te": [[7.32, 4.802, 13.748], [6.496, 5.856, 9.923], [13.121, 13.746, 7.967], [10.587, 11.49, 12.986], [10.121, 14.132, 13.596], [13.813, 3.249, 8.095], [8.48, 6.142, 6.014], [9.275, 3.273, 10.339], [10.17, 2.208, 6.924], [13.04, 4.675, 10.413], [2.689, 14.039, 7.213], [5.649, 2.331, 7.111], [12.341, 8.071, 6.659], [5.839, 3.114, 2.873], [0.798, 10.914, 5.127], [0.602, 0.176, 10.46], [2.516, 7.309, 5.488], [12.469, 8.64, 10.52], [4.541, 6.929, 14.717], [0.314, 1.949, 2.796], [12.091, 6.914, 13.922], [9.72, 11.848, 4.436], [4.803, 9.923, 3.096], [5.04, 8.364, 8.182], [12.973, 14.637, 11.982], [8.944, 9.486, 9.064], [10.825, 6.351, 10.064], [7.831, 11.157, 7.185], [1.332, 10.17, 2.504], [12.649, 8.331, 3.852], [9.11, 13.658, 9.663], [8.136, 2.799, 4.697], [3.973, 5.804, 11.217], [5.696, 11.785, 9.107], [12.066, 11.203, 7.219], [1.092, 6.759, 12.338], [8.349, 8.141, 12.84], [3.845, 2.951, 4.928], [14.082, 1.146, 0.193], [12.785, 12.512, 1.277], [6.449, 14.513, 6.401], [9.846, 3.491, 1.712], [1.925, 2.313, 11.803], [12.07, 4.584, 4.263], [0.794, 14.153, 3.917], [8.284, 12.532, 2.086], [0.418, 5.448, 2.758], [4.87, 1.144, 9.898], [0.221, 11.082, 13.251], [4.187, 10.09, 12.562], [10.879, 3.311, 12.715], [5.116, 12.315, 4.503], [13.537, 8.597, 0.748], [1.094, 10.727, 9.303], [0.96, 7.05, 8.515], [12.24, 4.36, 0.601]]}}, "structure_as_vasp_had_left_it": {"cubic_cell_side_angstrom": 14.737, "positions_angstrom": {"As": [[8.079, 10.661, 13.43], [9.654, 7.32, 0.263], [10.123, 8.87, 3.533], [7.925, 10.109, 1.12], [0.35, 5.727, 5.381], [0.937, 5.062, 14.389], [2.467, 4.877, 8.617], [6.86, 3.743, 11.435], [9.253, 6.505, 3.555], [3.257, 1.377, 0.143], [2.95, 4.695, 2.618], [14.62, 3.118, 13.175], [8.281, 0.181, 11.806], [3.703, 7.025, 2.927], [11.218, 0.409, 3.583], [3.342, 4.559, 0.096], [8.776, 2.656, 14.214], [11.148, 10.781, 9.683], [1.25, 3.771, 6.61]], "P": [[3.976, 13.648, 9.289], [5.75, 6.498, 4.039], [6.422, 0.831, 0.609], [4.63, 0.136, 1.761], [6.591, 13.439, 14.569], [7.898, 0.32, 4.352], [3.245, 14.032, 13.603], [10.185, 9.411, 1.219], [6.478, 13.392, 12.395], [6.565, 8.566, 4.307], [7.226, 7.288, 2.63], [4.873, 0.161, 12.361], [4.503, 12.974, 0.43], [9.785, 14.383, 5.298], [5.28, 1.87, 13.7]], "Sb": [[12.533, 1.986, 5.329], [11.14, 5.429, 6.847], [4.474, 5.84, 7.026], [2.254, 12.122, 11.523], [11.338, 0.664, 9.467], [0.854, 12.598, 1.033], [3.32, 11.344, 6.595], [2.279, 8.747, 14.138], [12.821, 13.028, 4.048], [2.817, 8.402, 10.075]], "Te": [[7.322, 4.794, 13.815], [6.482, 5.887, 9.966], [13.12, 13.752, 7.96], [10.538, 11.475, 12.989], [10.129, 14.135, 13.586], [13.813, 3.235, 8.131], [8.492, 6.148, 6.036], [9.255, 3.291, 10.358], [10.153, 2.218, 6.933], [12.997, 4.665, 10.443], [2.681, 14.06, 7.206], [5.676, 2.346, 7.108], [12.367, 8.081, 6.662], [5.838, 3.099, 2.846], [0.785, 10.894, 5.146], [0.61, 0.159, 10.459], [2.523, 7.298, 5.468], [12.46, 8.612, 10.459], [4.539, 6.911, 14.685], [0.311, 1.947, 2.806], [12.1, 6.954, 13.896], [9.709, 11.848, 4.455], [4.793, 9.904, 3.117], [5.021, 8.359, 8.2], [12.963, 14.619, 11.98], [8.915, 9.481, 9.046], [10.758, 6.328, 10.059], [7.811, 11.172, 7.172], [1.339, 10.18, 2.513], [12.668, 8.325, 3.842], [9.106, 13.668, 9.645], [8.126, 2.803, 4.676], [3.936, 5.779, 11.212], [5.663, 11.8, 9.097], [12.043, 11.213, 7.219], [1.051, 6.787, 12.328], [8.337, 8.144, 12.86], [3.837, 2.987, 4.912], [14.072, 1.143, 0.19], [12.793, 12.538, 1.269], [6.417, 14.502, 6.354], [9.879, 3.501, 1.746], [1.951, 2.283, 11.814], [12.084, 4.583, 4.266], [0.796, 14.141, 3.925], [8.289, 12.545, 2.09], [0.425, 5.423, 2.737], [4.91, 1.192, 9.863], [0.236, 11.086, 13.251], [4.186, 10.062, 12.524], [10.883, 3.314, 12.739], [5.069, 12.321, 4.501], [13.541, 8.631, 0.748], [1.081, 10.714, 9.274], [0.95, 7.012, 8.477], [12.26, 4.393, 0.593]]}}, "notes_on_the_results": {"why_null": "Values of youngs_modulus_gpa, bulk_modulus_gpa and shear_modulus_gpa that aren't known to be sound are left out."}, "run_times": ["melt and quench on a learned NEP in LAMMPS, and an anneal on PET-MAD-S 1.6, 6 runs (100 atoms): 841 to 1,252 s each on 4 vCPUs (AMD EPYC).", "r²SCAN+rVV10 relaxation in our DFT code, 6 runs (100 atoms): 102 to 132 s each on 8 vCPUs (AMD EPYC).", "r²SCAN optical spectrum and HSE06 levels in our DFT code, 6 runs (100 atoms): 125 to 188 s each on 16 vCPUs (AMD EPYC, Intel Xeon)."]}